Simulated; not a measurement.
{"formula": "Ce3CuGeS7", "space_group": "P6_3", "property": "a calculation that gave no result", "of": {"calculation": "the dielectric response"}, "method": {"name": "the dielectric response, for the crystal as relaxed in r²SCAN", "program": "dft"}, "notes": ["Perturbation theory here doesn't take r²SCAN with spin. So this calculation moves atoms for the vibrations and the Born charges, and takes the electronic permittivity from HSE06, or failing that from PBEsol. It also repeats the whole in PBEsol, for comparison.", "The remaining notes are on the crystal's structure and ground state.", "r²SCAN leaves the 4f electron of trivalent Ce at the Fermi level, which can make an insulator a metal. A partly filled 4f shell has several states in r²SCAN, and a calculation can end in one that is up to 0.1 eV per atom above the lowest.", "r²SCAN can choose the wrong magnetic order, or give one to a crystal that really has none."], "caution": "The crystal's structure or ground state is in some doubt; see the notes after the results.", "structure": {"cell": {"a": 10.253, "c": 5.893}, "sites": [["Ce", "6c", 0.1285, 0.3569, 0], ["Cu", "2a", 0, 0, 0.032], ["Ge", "2b", "1/3", "2/3", 0.4169], ["S", "2b", "1/3", "2/3", 0.7883], ["S", "6c", 0.0896, 0.249, 0.5203], ["S", "6c", 0.1057, 0.5836, 0.2678]], "relaxed_in": "r²SCAN", "starting_structure": "a calculated one from the Materials Project"}, "ground_state": {"method": "r²SCAN", "program": "dft", "energy_above_hull_meV_per_atom": 0, "magnetic_order": "ferromagnetic", "kind_of_order_is_decided_in_this_method": false}, "notes_on_the_results": {"notes": ["The electrons, or their response, did not reach self-consistency.", "The remaining notes are on the crystal's structure and ground state.", "The magnetic order is undecided, since the runs disagree on how the lowest states rank.", "Beside the open 4f shell of trivalent Ce, the gap in r²SCAN usually opens at the 4f levels, and one of this size was typically a third of HSE06's in our tests."]}, "run_times": {"this_calculation": ["r²SCAN finite-difference Γ-point phonons with their ground state, with its SCF unconverged, 2 runs (24 atoms, 54 k-points, spin-polarised): 3.5 to 8.8 min each on 16 vCPUs."]}}